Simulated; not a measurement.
{"formula": "CaGeO3", "space_group": "P-1", "property": "band gap under pressure", "method": {"name": "r²SCAN, from cells of slightly less and more volume with the shape and atoms relaxed, at 0 K", "program": "dft", "known_error": "In our tests of r²SCAN on nine mostly stiff crystals without moments, the gap's dE/d ln V was on average 1.0 eV from the measured one and its dE/dP 7 meV per GPa, though a soft crystal's error per GPa can be many times that."}, "notes": ["The remaining notes are on the crystal's structure and ground state.", "A crystal with this formula and space group has been made, but this one began from another, predicted structure, and needn't have the same arrangement of atoms.", "The gap in r²SCAN is typically 20 to 30% too narrow, by our tests."], "structure": {"cell": {"a": 6.835, "b": 6.846, "c": 9.399, "alpha": 84.84, "beta": 70.65, "gamma": 77.32}, "sites": [["Ca", "2i", 0.0652, 0.4325, 0.1678], ["Ca", "2i", 0.2436, 0.2746, 0.4924], ["Ca", "2i", 0.2821, 0.8932, 0.8681], ["Ge", "2i", 0.1505, 0.9091, 0.2162], ["Ge", "2i", 0.2781, 0.7748, 0.4965], ["Ge", "2i", 0.4786, 0.4427, 0.8093], ["O", "2i", 0.0288, 0.2451, 0.7408], ["O", "2i", 0.0905, 0.1015, 0.0964], ["O", "2i", 0.0947, 0.6247, 0.5651], ["O", "2i", 0.1984, 0.9793, 0.3776], ["O", "2i", 0.2246, 0.5455, 0.9171], ["O", "2i", 0.3617, 0.8837, 0.6165], ["O", "2i", 0.3737, 0.3717, 0.2286], ["O", "2i", 0.4096, 0.7788, 0.104], ["O", "2i", 0.4803, 0.358, 0.634]], "relaxed_in": "r²SCAN", "starting_structure": "a calculated one from the Alexandria database"}, "values": {"gap_slope_with_pressure_meV_per_GPa": 43.9, "gap_slope_with_log_volume_eV": -3.13, "least_direct_gap_slope_with_log_volume_eV": -2.49, "hydrostatic_bulk_modulus_GPa": 71.4}, "measured": ["Measured: bulk modulus 82 GPa (wollastonite)."], "ground_state": {"method": "r²SCAN", "program": "dft", "energy_above_hull_meV_per_atom": 21, "band_gap_eV": 4.12, "magnetic_order": "none"}, "notes_on_the_results": {"notes": ["With 2% less and more volume (steps of 0.02 in ln V), and the shape and atoms relaxed, the pressure changes by +1.49 and −1.36 GPa, which is a bulk modulus of 71.4 GPa. Each 1% of volume changes a by 0.30%, b by 0.48% and c by 0.24%, and the angles too.", "The r²SCAN gap changes by +60 meV when squeezed and by −65 meV when stretched, so dE/d ln V is −3.13 eV and dE/dP is 43.9 meV per GPa.", "The least direct gap changes by +47 meV when squeezed and by −53 meV when stretched, so its dE/d ln V is −2.49 eV and its dE/dP is 34.9 meV per GPa.", "The remaining notes are on the crystal's structure and ground state.", "The crystal lies 21 meV per atom above another structure of this formula, one from the Materials Project in space group I4_1/a."]}, "run_times": {"this_property": ["r²SCAN relaxation in a fixed cell, 9 runs (30 atoms, 120 k-points): from 28 s (1 step) to 89 s (5 steps) on 16 vCPUs, summing to 8.6 min.", "r²SCAN single point with band energies, 3 runs (30 atoms, 24 k-points): from 18 s (bands at 76 k-points) to 29 s (bands at 77 k-points) on 16 vCPUs, summing to 69 s.", "Together these used 2.6 vCPU-hours."]}}